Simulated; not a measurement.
{"formula": "Sc2HfZr4Ti", "space_group": "P4/mmm", "property": "Bader charges", "method": {"name": "r²SCAN, with Bader's analysis of the density", "program": "our DFT code", "known_error": "In our tests on over 100 crystals, our DFT code's and VASP's mean charges of an element differed by 0.01 e in the median, and by about 0.3 e at most, in perchlorates, where our DFT code's match a calculation with all the electrons."}, "notes": ["Sites are numbered by element in the order of the structure's list, and are given only where an element's atoms differ by 0.05 e or more.", "A Bader charge is not an oxidation state: in a salt it's usually smaller, and in an alloy it also counts how the atoms share the space.", "Our own script averages the atoms' charges, and gives any maximum of the density on a bond between two like atoms of a non-metal or metalloid to those atoms.", "Electrons between the atoms, as in an electride, count as an atom's unless the density has a maximum there.", "The values leave out spin–orbit coupling.", "The remaining notes are on the crystal's structure and ground state.", "r²SCAN can give a metal moments that are too large, or that the real one lacks, and can choose the wrong order."], "caution": "The crystal's structure or ground state is in some doubt; see the notes after the results.", "structure": {"cell": {"a": 4.503, "c": 8.957}, "sites": [["Sc", "1a", 0, 0, 0], ["Sc", "1d", 0.5, 0.5, 0.5], ["Hf", "1b", 0, 0, 0.5], ["Zr", "4i", 0, 0.5, 0.2482], ["Ti", "1c", 0.5, 0.5, 0]], "relaxed_in": "r²SCAN", "starting_structure": "a calculated one from the Alexandria database"}, "values": {"mean_charges_e": {"Sc": 1.16, "Hf": -0.87, "Zr": -0.28, "Ti": -0.33}, "charges_of_unlike_sites_e": {"Sc1": 1.13, "Sc2": 1.19}, "mean_basin_volumes_Å3": {"Sc": 13.5, "Hf": 29.2, "Zr": 25.7, "Ti": 22.6}}, "ground_state": {"method": "r²SCAN", "program": "our DFT code", "energy_above_hull_meV_per_atom": 109, "magnetic_order": "antiferromagnetic"}, "notes_on_the_results": {"notes": ["The remaining notes are on the crystal's structure and ground state.", "In its magnetic order, a distortion shifts atoms by up to 0.02 Å, which is averaged out in the structure that is given."]}, "run_times": {"this_property": ["Our DFT code, r²SCAN single point with Bader charges (16 atoms, 256 k-points, spin-polarised): 2.2 min on 16 vCPUs (Intel Xeon)."]}}